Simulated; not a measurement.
{"material": "amorphous Y₀.₈Pr₀.₂O₁.₅ on monolayer MoS₂", "family": "amorphous insulators on monolayer channels", "design": {"channel": "MoS2", "host": "Y", "guest": "Pr", "share": 0.2, "nitrogen": 0}, "what": "one periodic stack of partly crystallised Y₀.₈Pr₀.₂O₁.₅ and monolayer MoS₂, with two interfaces", "formula": "Mo12Pr9Y35H8O70S24", "method": "A stack is periodic, with one perfect trigonal prismatic sheet of 12 formula units between the two faces of a film of the insulator. The film was melted and quenched alone by the learned potential PET-MAD, with every mass set to 25 u, and four hydrogens on each face, which extra anions balance (two H₂O in an oxide). Restraints kept it within 21 Å, the anions apart, and each hydrogen on an anion near its face. That potential, with D3's dispersion, laid the sheet on the film and set the stack's height. Then r²SCAN+rVV10 relaxed its atoms for up to about eight steps at Γ, and r²SCAN at one other k-point lined up the sheet and the film's middle by the potentials at their atoms. The insulator's edges are medians over 6 cells of the glass alone, which PET-MAD quenched and r²SCAN relaxed. They are from PBE0 with 1/ε∞ of exact exchange, in one snapshot of PET-MAD's zero-point and 300 K vibrations. The sheet is cut from the 2H crystal, as r²SCAN+rVV10 relaxes that. Its edges are the free sheet's in HSE06, each moved as spin–orbit coupling moves r²SCAN's. The code is our DFT code, but for the crystal, the spin–orbit shifts and the glass's ε∞, which are VASP's.", "check_against_measurements": {"summary": "This method failed its check, against 20 barriers for holes by photoemission on MoS₂ and WS₂ of one or more layers. A change of insulator was 1.31 eV off (root mean square), where 0.5 was allowed and predicting no change gives 1.28. The values were 1.0 eV off, and the worst, one each of TiO₂ and ZnO, 2.5 eV. Three changes of channel on silica were 0.95 eV off, against 0.57. Six conduction edges by internal photoemission were from 0.4 eV too low to 1.4 eV too high. These figures are from before hydrogen was tethered to the anions in the melt. The channel's gap, which the barrier for electrons subtracts, is unchecked, as are the density, the permittivity and the bonds.", "properties": {}}, "known_limit": "Where our DFT code holds a lanthanide's 4f shell in the core, it uses pslibrary's PAW files with an added f projector. That projector was set by agreement with VASP, so a repeat in VASP isn't wholly independent.", "caveats": ["The barriers rest on the dipoles of the film's faces, which the potential and the assumed amount of hydrogen set, and the standard errors leave that out. The potential feels no long-range field, and nothing keeps a film unpolarised. So a stack's barriers are for the film's middle, between faces whose own can differ by 2 eV. An insulator that is grown on a sheet may meet it quite differently, and its screening of the sheet's gap isn't included.", "A stack has a gap if r²SCAN gives it over 0.3 eV at its one k-point. The others are averaged in, and the mean is unsound if they are the majority.", "The learned potential treated Pr as La. DFT has Pr with its 4f shell in the core, so the edges leave out any 4f levels.", "By our own rule, a cell is partly crystallised if its cations' strongest Bragg peak is over half a perfect crystal's. Glassy ones have 0.15 to 0.4 of it, and some lie between.", "The hybrid's gaps of these glasses can miss those of real films by about 2 eV either way. Silica's is 9.9 eV against a measured 8.9 (Afanas'ev and Stesmans, 2000).", "The quick quench leaves defects in some films, such as molecules of water, or silicon with under four anions."], "this_stack": {"electron_barrier_ev": 3.091, "hole_barrier_ev": 0.254, "r2scan_gap_at_one_k_point_ev": 0.986}, "mean_of_all_stacks": {"electron_barrier_ev": 3.466, "hole_barrier_ev": -0.124, "percent_with_a_gap": 100.0}, "partly_crystallised": true, "strongest_bragg_peak_of_the_cations": 0.558, "closest_pair_across_without_hydrogen": {"atoms": "S–O", "angstrom": 2.9}, "hydrogens_on_no_anion": 0, "oxygens_with_two_or_more_hydrogens": 0, "quench_ps": 14.4, "structure_from_learned_potential": {"lattice_angstrom": [[11.0, 0.0, 0.0], [-5.5, 9.526, 0.0], [0.0, 0.0, 24.888]], "sites_fractional": [["Mo", 0.1768, 0.6622, 0.0503], ["S", 0.8438, 0.3305, 0.9863], ["S", 0.8451, 0.3296, 0.112], ["Mo", 0.3431, 0.9957, 0.0506], ["S", 0.0126, 0.6623, 0.9874], ["S", 0.0108, 0.663, 0.1127], ["Mo", 0.1768, 0.1622, 0.0497], ["S", 0.8453, 0.8269, 0.9863], ["S", 0.8449, 0.8301, 0.1116], ["Mo", 0.344, 0.496, 0.0499], ["S", 0.0134, 0.1645, 0.9857], ["S", 0.0103, 0.1627, 0.1112], ["Mo", 0.5104, 0.8283, 0.0497], ["S", 0.1779, 0.4973, 0.9871], ["S", 0.1751, 0.4938, 0.1112], ["Mo", 0.5115, 0.331, 0.0503], ["S", 0.1782, 0.9959, 0.9873], ["S", 0.1765, 0.9967, 0.1127], ["Mo", 0.6784, 0.6629, 0.0497], ["S", 0.3449, 0.3281, 0.9888], ["S", 0.3434, 0.3301, 0.1121], ["Mo", 0.8475, 0.9963, 0.0477], ["S", 0.5112, 0.6618, 0.9874], ["S", 0.5119, 0.6632, 0.1126], ["Mo", 0.6789, 0.1652, 0.0493], ["S", 0.3434, 0.8289, 0.9883], ["S", 0.3445, 0.8289, 0.1127], ["Mo", 0.8447, 0.4964, 0.0497], ["S", 0.5097, 0.163, 0.9881], ["S", 0.5116, 0.1645, 0.1121], ["Mo", 0.0117, 0.8287, 0.0496], ["S", 0.6776, 0.4965, 0.9873], ["S", 0.6782, 0.4976, 0.1124], ["Mo", 0.01, 0.3288, 0.0487], ["S", 0.6768, 0.9968, 0.987], ["S", 0.6821, 0.9973, 0.1091], ["Pr", 0.9873, 0.3945, 0.6981], ["Y", 0.5402, 0.14, 0.372], ["O", 0.2421, 0.7104, 0.338], ["O", 0.6756, 0.8438, 0.5738], ["O", 0.5824, 0.0791, 0.5817], ["O", 0.6459, 0.8949, 0.4688], ["O", 0.9521, 0.3887, 0.8367], ["O", 0.6936, 0.8615, 0.8688], ["O", 0.5247, 0.7101, 0.2942], ["Y", 0.1667, 0.9898, 0.5698], ["O", 0.5316, 0.2454, 0.7472], ["O", 0.9656, 0.7116, 0.8714], ["O", 0.4193, 0.6926, 0.6301], ["Y", 0.8519, 0.8841, 0.6344], ["O", 0.1681, 0.7992, 0.5955], ["Y", 0.1846, 0.1817, 0.3084], ["O", 0.3407, 0.7514, 0.5164], ["O", 0.3257, 0.0526, 0.5077], ["O", 0.0924, 0.4825, 0.4244], ["Y", 0.9181, 0.1171, 0.3902], ["Y", 0.2045, 0.3793, 0.4679], ["O", 0.6624, 0.3961, 0.3793], ["Y", 0.5036, 0.2893, 0.5188], ["O", 0.6176, 0.2341, 0.2829], ["O", 0.187, 0.8945, 0.7655], ["O", 0.419, 0.2592, 0.6055], ["O", 0.8983, 0.2161, 0.4918], ["O", 0.4729, 0.8218, 0.7795], ["O", 0.6911, 0.4926, 0.8216], ["O", 0.3226, 0.1152, 0.3571], ["Y", 0.2172, 0.6263, 0.5905], ["O", 0.508, 0.4846, 0.7127], ["O", 0.7645, 0.2773, 0.6614], ["O", 0.168, 0.6319, 0.6881], ["Pr", 0.4738, 0.4948, 0.6219], ["O", 0.887, 0.6127, 0.4702], ["O", 0.2247, 0.5312, 0.7961], ["Y", 0.7291, 0.9514, 0.7777], ["Y", 0.7752, 0.7891, 0.2968], ["O", 0.5474, 0.6206, 0.8076], ["O", 0.9557, 0.9699, 0.4439], ["O", 0.7617, 0.9557, 0.3418], ["Y", 0.4385, 0.5, 0.2475], ["O", 0.7985, 0.9514, 0.235], ["O", 0.9194, 0.6799, 0.3284], ["Y", 0.4546, 0.3666, 0.7988], ["Pr", 0.1249, 0.4605, 0.325], ["O", 0.2823, 0.9272, 0.254], ["Y", 0.401, 0.8099, 0.2665], ["Y", 0.4403, 0.1327, 0.2318], ["O", 0.3995, 0.6016, 0.4326], ["O", 0.4303, 0.9153, 0.4173], ["O", 0.3432, 0.2618, 0.2395], ["O", 0.1346, 0.8484, 0.4156], ["Y", 0.2047, 0.0818, 0.4372], ["Y", 0.8109, 0.6147, 0.5509], ["O", 0.2226, 0.3965, 0.67], ["Y", 0.437, 0.0067, 0.7863], ["O", 0.6856, 0.6978, 0.3832], ["Y", 0.5093, 0.6904, 0.5113], ["Y", 0.7527, 0.1103, 0.2838], ["Y", 0.862, 0.0009, 0.5163], ["O", 0.2729, 0.575, 0.2341], ["O", 0.0836, 0.9747, 0.6647], ["O", 0.5885, 0.5388, 0.5339], ["Y", 0.7383, 0.321, 0.8087], ["Y", 0.2326, 0.7194, 0.4314], ["O", 0.5623, 0.0072, 0.2165], ["Y", 0.5407, 0.1999, 0.6636], ["O", 0.4287, 0.9762, 0.6867], ["O", 0.6662, 0.1037, 0.7916], ["Y", 0.1481, 0.8582, 0.3256], ["Y", 0.1041, 0.3149, 0.8245], ["Pr", 0.072, 0.6487, 0.8155], ["O", 0.0242, 0.4161, 0.6003], ["Pr", 0.4262, 0.6844, 0.859], ["Y", 0.4939, 0.9858, 0.4984], ["O", 0.4961, 0.1993, 0.8487], ["O", 0.9538, 0.1364, 0.7691], ["O", 0.2303, 0.2172, 0.7916], ["O", 0.0015, 0.22, 0.3065], ["O", 0.7543, 0.6446, 0.6376], ["O", 0.6975, 0.8759, 0.694], ["O", 0.863, 0.8261, 0.7802], ["O", 0.3798, 0.3209, 0.4583], ["Y", 0.809, 0.251, 0.5759], ["Y", 0.7635, 0.461, 0.301], ["O", 0.1472, 0.2348, 0.3995], ["Y", 0.5605, 0.8236, 0.3812], ["O", 0.9008, 0.1049, 0.6041], ["O", 0.5398, 0.9724, 0.3218], ["O", 0.0209, 0.9611, 0.3287], ["Pr", 0.4966, 0.4702, 0.3858], ["Pr", 0.7459, 0.6056, 0.7298], ["O", 0.888, 0.5062, 0.7467], ["O", 0.7902, 0.2217, 0.3703], ["Y", 0.7746, 0.7021, 0.8559], ["O", 0.3156, 0.8367, 0.858], ["O", 0.5935, 0.1955, 0.4614], ["Y", 0.0778, 0.0243, 0.7552], ["O", 0.3174, 0.4192, 0.3194], ["O", 0.931, 0.4242, 0.2624], ["O", 0.131, 0.1571, 0.5277], ["O", 0.2862, 0.4727, 0.5503], ["O", 0.653, 0.5558, 0.2655], ["Pr", 0.8313, 0.3798, 0.4451], ["Y", 0.199, 0.8412, 0.682], ["Y", 0.5733, 0.9127, 0.6349], ["Y", 0.8997, 0.7608, 0.4118], ["O", 0.3174, 0.4205, 0.873], ["Pr", 0.3766, 0.617, 0.7246], ["Y", 0.1235, 0.2787, 0.5983], ["O", 0.7419, 0.3905, 0.5427], ["O", 0.9392, 0.8589, 0.5558], ["H", 0.2152, 0.5503, 0.2024], ["H", 0.8266, 0.9567, 0.1982], ["H", 0.9518, 0.4427, 0.2248], ["H", 0.5938, 0.9869, 0.1835], ["H", 0.7218, 0.9299, 0.8972], ["H", 0.4815, 0.186, 0.8868], ["H", 0.3266, 0.3809, 0.9063], ["H", 0.2814, 0.8668, 0.888]]}, "structure_after_r2scan": {"lattice_angstrom": [[11.0, 0.0, 0.0], [-5.5, 9.526, 0.0], [0.0, 0.0, 24.888]], "sites_fractional": [["Mo", 0.167, 0.6492, 0.0535], ["S", 0.8336, 0.3155, 0.9884], ["S", 0.8334, 0.3146, 0.1145], ["Mo", 0.3344, 0.9824, 0.0526], ["S", 0.0027, 0.6484, 0.989], ["S", 0.9996, 0.6486, 0.1156], ["Mo", 0.1674, 0.148, 0.0513], ["S", 0.8356, 0.8137, 0.9876], ["S", 0.8339, 0.8149, 0.1135], ["Mo", 0.3329, 0.4809, 0.0516], ["S", 0.0021, 0.1497, 0.9877], ["S", 0.9999, 0.1469, 0.1138], ["Mo", 0.5009, 0.8152, 0.0517], ["S", 0.1655, 0.484, 0.9901], ["S", 0.165, 0.4789, 0.1145], ["Mo", 0.501, 0.3157, 0.0515], ["S", 0.1683, 0.9808, 0.9888], ["S", 0.1666, 0.9818, 0.1148], ["Mo", 0.6677, 0.6484, 0.0508], ["S", 0.3347, 0.3147, 0.9891], ["S", 0.3335, 0.3147, 0.1142], ["Mo", 0.8351, 0.9812, 0.0501], ["S", 0.4984, 0.6473, 0.9885], ["S", 0.5013, 0.6475, 0.1144], ["Mo", 0.6671, 0.1491, 0.0515], ["S", 0.3332, 0.8149, 0.9901], ["S", 0.3363, 0.8168, 0.1157], ["Mo", 0.8352, 0.4825, 0.0515], ["S", 0.4997, 0.1481, 0.9891], ["S", 0.5012, 0.1504, 0.1152], ["Mo", 0.0011, 0.814, 0.0514], ["S", 0.6685, 0.4818, 0.988], ["S", 0.6678, 0.4829, 0.1141], ["Mo", 0.9992, 0.3142, 0.0514], ["S", 0.6667, 0.9823, 0.9883], ["S", 0.6706, 0.9822, 0.1124], ["Pr", 0.994, 0.3988, 0.6927], ["Y", 0.5506, 0.1568, 0.3762], ["O", 0.2463, 0.7293, 0.3398], ["O", 0.6717, 0.8378, 0.5765], ["O", 0.5896, 0.0778, 0.5848], ["O", 0.6513, 0.909, 0.4706], ["O", 0.9327, 0.3748, 0.8367], ["O", 0.6623, 0.8277, 0.8697], ["O", 0.5309, 0.725, 0.2994], ["Y", 0.1663, 0.9855, 0.5681], ["O", 0.5271, 0.2259, 0.7405], ["O", 0.9324, 0.6823, 0.8796], ["O", 0.4197, 0.6783, 0.6338], ["Y", 0.8571, 0.8938, 0.6313], ["O", 0.1257, 0.7699, 0.592], ["Y", 0.1846, 0.198, 0.3043], ["O", 0.3502, 0.7595, 0.5183], ["O", 0.3311, 0.0573, 0.5092], ["O", 0.1041, 0.4917, 0.4206], ["Y", 0.9255, 0.1449, 0.3936], ["Y", 0.229, 0.4032, 0.4631], ["O", 0.684, 0.424, 0.3885], ["Y", 0.5261, 0.3153, 0.5139], ["O", 0.6395, 0.2585, 0.2866], ["O", 0.1681, 0.875, 0.7637], ["O", 0.4497, 0.2898, 0.6002], ["O", 0.9052, 0.2207, 0.4865], ["O", 0.4641, 0.8007, 0.7744], ["O", 0.6834, 0.4753, 0.8122], ["O", 0.3393, 0.1236, 0.336], ["Y", 0.2238, 0.6266, 0.588], ["O", 0.5162, 0.4856, 0.7069], ["O", 0.7675, 0.288, 0.6574], ["O", 0.173, 0.6278, 0.6806], ["Pr", 0.5213, 0.5306, 0.6139], ["O", 0.9613, 0.6402, 0.4733], ["O", 0.2008, 0.5246, 0.7947], ["Y", 0.7178, 0.931, 0.7781], ["Y", 0.788, 0.8119, 0.3022], ["O", 0.5058, 0.5699, 0.8124], ["O", 0.9623, 0.9832, 0.4394], ["O", 0.7718, 0.9784, 0.3456], ["Y", 0.4506, 0.518, 0.2497], ["O", 0.7793, 0.9558, 0.2322], ["O", 0.9234, 0.7028, 0.336], ["Y", 0.4524, 0.3475, 0.7866], ["Pr", 0.1413, 0.4823, 0.326], ["O", 0.2804, 0.9209, 0.2481], ["Y", 0.4065, 0.8235, 0.2685], ["Y", 0.4364, 0.1421, 0.2501], ["O", 0.4097, 0.6106, 0.4314], ["O", 0.43, 0.9264, 0.4194], ["O", 0.3522, 0.2823, 0.236], ["O", 0.1431, 0.8819, 0.4104], ["Y", 0.2061, 0.0973, 0.4419], ["Y", 0.8649, 0.6313, 0.5539], ["O", 0.191, 0.3654, 0.6782], ["Y", 0.4277, 0.9871, 0.7795], ["O", 0.6997, 0.7245, 0.3899], ["Y", 0.5263, 0.702, 0.5079], ["Y", 0.7588, 0.1293, 0.2867], ["Y", 0.8679, 0.0073, 0.5132], ["O", 0.2911, 0.5948, 0.2327], ["O", 0.0834, 0.9734, 0.6638], ["O", 0.6295, 0.5635, 0.5271], ["Y", 0.7286, 0.3027, 0.8011], ["Y", 0.2221, 0.7369, 0.4322], ["O", 0.5663, 0.0216, 0.2167], ["Y", 0.5406, 0.1956, 0.6551], ["O", 0.4101, 0.9641, 0.681], ["O", 0.6539, 0.0829, 0.7893], ["Y", 0.1486, 0.8731, 0.3201], ["Y", 0.0869, 0.3054, 0.8243], ["Pr", 0.0522, 0.6336, 0.8174], ["O", 0.0361, 0.4144, 0.5961], ["Pr", 0.3986, 0.6644, 0.8562], ["Y", 0.4986, 0.9935, 0.5004], ["O", 0.4881, 0.1823, 0.8421], ["O", 0.9403, 0.1078, 0.7795], ["O", 0.2252, 0.2136, 0.7935], ["O", 0.0023, 0.238, 0.3053], ["O", 0.7773, 0.6563, 0.6344], ["O", 0.7102, 0.8874, 0.6922], ["O", 0.8437, 0.8, 0.7814], ["O", 0.394, 0.3326, 0.4524], ["Y", 0.8169, 0.2514, 0.5744], ["Y", 0.7806, 0.4793, 0.3086], ["O", 0.155, 0.2426, 0.3966], ["Y", 0.5649, 0.8404, 0.3828], ["O", 0.9147, 0.1114, 0.5986], ["O", 0.5438, 0.9913, 0.3235], ["O", 0.0269, 0.9749, 0.3005], ["Pr", 0.5177, 0.4988, 0.3812], ["Pr", 0.7564, 0.6022, 0.7254], ["O", 0.9001, 0.5124, 0.7452], ["O", 0.7958, 0.2438, 0.3706], ["Y", 0.7451, 0.6699, 0.8541], ["O", 0.3, 0.8239, 0.8548], ["O", 0.6053, 0.2034, 0.4636], ["Y", 0.0735, 0.0183, 0.7566], ["O", 0.3266, 0.4348, 0.3192], ["O", 0.9639, 0.4794, 0.2659], ["O", 0.1404, 0.1559, 0.5249], ["O", 0.3065, 0.48, 0.549], ["O", 0.6526, 0.5632, 0.2807], ["Pr", 0.8497, 0.394, 0.4476], ["Y", 0.1809, 0.826, 0.6799], ["Y", 0.5647, 0.9013, 0.6374], ["Y", 0.9075, 0.7645, 0.4195], ["O", 0.2508, 0.4168, 0.8883], ["Pr", 0.36, 0.5849, 0.723], ["Y", 0.1423, 0.2849, 0.5963], ["O", 0.7662, 0.4028, 0.5388], ["O", 0.9418, 0.8652, 0.55], ["H", 0.2227, 0.5632, 0.2042], ["H", 0.8716, 0.9987, 0.2166], ["H", 0.9855, 0.5069, 0.2288], ["H", 0.6266, 0.9922, 0.1996], ["H", 0.6942, 0.9014, 0.8962], ["H", 0.4724, 0.1677, 0.8802], ["H", 0.3057, 0.3773, 0.9015], ["H", 0.2727, 0.8657, 0.8829]]}, "definitions": "The barrier for holes is the channel's valence edge less the insulator's, and that for electrons is the insulator's conduction edge less the channel's. By our own rule, the glass's valence edge passes over one filled level for every 20 anions, which in oxides usually puts it 0.2 to 0.7 eV under the highest, and with nitrogen can put it further. Its conduction edge passes over up to as many empty levels that are spread over fewer than ten atoms.", "run_times": ["r²SCAN and HSE06 on the channel in our DFT code, 2 runs (3 to 12 atoms): 8 to 30 s each on 16 vCPUs (AMD EPYC, Intel Xeon).", "melt, quench and vibrations of the glass with PET-MAD, 6 runs (100 atoms): 2,038 to 2,684 s each on 4 vCPUs (AMD EPYC).", "r²SCAN relaxation of the glass in our DFT code, 6 runs (100 atoms): 202 to 702 s each on 16 vCPUs (AMD EPYC).", "levels of the glass in our DFT code, once with HSE06 and twice with dielectric-dependent PBE0, 6 runs (100 atoms): 234 to 413 s each on 16 vCPUs (AMD EPYC, Intel Xeon).", "melt and quench of the film with PET-MAD, 16 runs (122 atoms): 1,255 to 2,001 s each on 4 vCPUs (AMD EPYC).", "relaxation of the sheet on the film with PET-MAD and D3, 16 runs (158 atoms): 314 to 650 s each on 4 vCPUs (AMD EPYC, Intel Xeon).", "r²SCAN+rVV10 relaxation of the stack in our DFT code, 15 runs (158 atoms): 95 to 262 s each on 16 vCPUs (AMD EPYC, Intel Xeon).", "r²SCAN+rVV10 relaxation of the stack in our DFT code, with no result as it stopped with an error, 2 runs: 25 to 27 s each on 16 vCPUs (AMD EPYC)."]}